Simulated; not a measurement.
{"formula": "CsMoO2Cl3", "space_group": "Imma", "property": "effective masses", "method": {"name": "r²SCAN+rVV10 without spin–orbit coupling or phonons, as the bare bands' conductivity masses, averaged over each edge's carriers at 300 K", "program": "The DFT code and BoltzTraP2 26.3.1", "known_error": "In our tests against HSE06 with spin–orbit coupling, r²SCAN's mean masses were 8% off for the electrons of 12 semiconductors and 13% off for the holes of nine, which were mostly too light."}, "notes": ["A carrier's mass is the harmonic mean over directions.", "The distance to the next band is the least at one k-point, among the states within 0.1 eV of the edge.", "Values are capped at 50 mₑ. A heavier mass is only rough, and the interpolation's noise can make it far too light.", "Coordinates of k are in the reciprocal axes of the conventional cell.", "The remaining notes are on the crystal's structure and ground state.", "The gap in r²SCAN+rVV10 is typically 20 to 30% too narrow, by our tests."], "values": {"electron_mass_mₑ": 2.9, "electron_masses_by_direction_mₑ": {"along b": 1.2, "along a": 5.4, "along c": 29}, "electron_density_of_states_mass_mₑ": 5.5, "effective_density_of_conduction_states_at_300_K_per_cm3": 3.2e+20, "conduction_bottom_at": "zone-boundary point k = (0, 0.5, 0.5)", "distance_to_the_next_conduction_band_eV": 0.05, "hole_mass_mₑ": 1.5, "hole_masses_by_direction_mₑ": {"along a": 0.49, "along c": "over 50", "along b": "over 50"}, "hole_density_of_states_mass_mₑ": 7.5, "effective_density_of_valence_states_at_300_K_per_cm3": 5.2e+20, "valence_top_at": "zone-boundary point k = (0, 0, 1)", "distance_to_the_next_valence_band_eV": 0.29}, "structure": {"cell": {"a": 6.534, "b": 7.854, "c": 14.674}, "sites": [["Cs", "4e", 0, 0.25, 0.6285], ["Mo", "4e", 0, 0.25, 0.1103], ["O", "8i", 0.2047, 0.25, 0.0399], ["Cl", "4c", 0.25, 0.25, 0.25], ["Cl", "8h", 0, 0.0472, 0.86]], "relaxed_in": "r²SCAN+rVV10", "starting_structure": "a calculated one from the Open Quantum Materials Database"}, "ground_state": {"method": "r²SCAN+rVV10", "program": "dft", "energy_above_hull_meV_per_atom": 72, "magnetic_order": "none"}, "notes_on_the_results": {"notes": ["The valence band comes within 0.02 eV of its top at the zone-boundary point k = (0, 0.5, 0.5) too.", "Holes, whose edge lies at the zone-boundary point k = (0, 0, 1): 0.49 mₑ along a, 9800 along c and over 11000 along b, with a harmonic mean of 1.47. Their band comes within 0.02 eV of that edge at the zone-boundary point k = (0, 0.5, 0.5), where the gap counts as direct. Their density-of-states mass, with all bands and valleys, is 7.53 mₑ. At the edge's own wavevector, the next band lies 0.39 eV lower. Among the states within 0.1 eV of the edge, that vertical distance falls to about 0.29 eV."]}, "run_times": {"this_property": ["r²SCAN+rVV10 single point with band energies, 5 runs (14 atoms, 32 k-points): from 7 s (bands at 32 k-points) to 15 s (bands at 320 k-points) on 16 vCPUs, summing to 65 s.", "r²SCAN+rVV10 single point with band energies (14 atoms, 32 k-points, bands at 1 k-point): 7 s on 4 vCPUs (Intel Xeon).", "BoltzTraP2, band interpolation and Boltzmann transport (14 atoms, 5 bands, 440 irreducible k-points): 5 s on 4 vCPUs (Intel Xeon).", "Together these used 18 vCPU-minutes."]}}